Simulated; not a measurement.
{"formula": "Y2O3", "space_group": "C2/m", "property": "large polarons", "method": {"name": "r²SCAN, by Fröhlich's model and Feynman's solution of it, from the band masses, the Born charges and the vibrations at Γ", "program": "dft", "known_error": "In our tests on six simple semiconductors and halides, the electrons' coupling lay within 20% of the value that follows from measurements in five (listed by Devreese, arXiv:cond-mat/0004497) and was half of it in CuCl (whose measured phonon we took from memory), and holes, edges of d or f bands and compounds of Pb, Bi or Po weren't tested."}, "notes": ["Masses are in electron masses, at the polar phonons' energy from each band edge, and α is the Fröhlich coupling. The model leaves out short-range forces, which can trap a carrier whatever its α.", "Here k is in the reciprocal vectors of the cell that is given.", "The remaining notes are on the crystal's structure and ground state.", "A real form can lie above another if it is made at high pressure or temperature. DFT can also misrank two forms, as r²SCAN puts rutile above anatase, and hcp Co above bcc.", "The gap in r²SCAN is typically 20 to 30% too narrow, by our tests."], "caution": "The crystal's structure or ground state is in some doubt; see the notes after the results.", "values": {"electron_frohlich_coupling": 3.27, "electron_polaron_binding_meV": 221, "electron_polaron_mass_m_e": 2.8, "hole_frohlich_coupling": 4.96, "hole_polaron_binding_meV": 343, "hole_polaron_mass_m_e": null, "mean_longitudinal_polar_phonon_meV": 64}, "structure": {"cell": {"a": 13.947, "b": 3.489, "c": 8.613, "beta": 100.2}, "sites": [["Y", "4i", 0.1353, 0, 0.4875], ["Y", "4i", 0.1906, 0, 0.137], ["Y", "4i", 0.4671, 0, 0.1866], ["O", "2a", 0, 0, 0], ["O", "4i", 0.0291, 0, 0.6569], ["O", "4i", 0.2934, 0, 0.3767], ["O", "4i", 0.3254, 0, 0.0302], ["O", "4i", 0.3724, 0, 0.7177]], "relaxed_in": "r²SCAN", "starting_structure": "a calculated one from the Materials Project"}, "ground_state": {"method": "r²SCAN", "program": "dft", "energy_above_hull_meV_per_atom": 34, "magnetic_order": "none"}, "notes_on_the_results": {"notes": ["ε∞ is 4.03 and ε₀ is 20.6, and 1/ε∞ − 1/ε₀, as a mean over directions, is 0.199. The longitudinal polar modes that screen most lie between 42 and 79 meV.", "Electrons, at the zone-boundary point k = (1, 0, 0): the conductivity mass is 1.3, and α uses ⟨√m⟩² = 1.2. Summed over the polar modes, α is 3.27, and with a mean phonon of 65 meV the length √(ħ/2mω) is 6.9 Å. The polaron is bound by 221 meV, and its mass is 2.8.", "Holes, at Γ: the conductivity mass is 3.2, and α uses ⟨√m⟩² = 2.8. Summed over the polar modes, α is 4.96, and with a mean phonon of 64 meV the length √(ħ/2mω) is 4.6 Å. The polaron is bound by 343 meV, and its mass is 17. With the band's anisotropy, the coupling adds to the polaron's mass, to first order, as α = 6.16 would in a round band. By direction and band, the masses run from about 0.91 to 9.7 or more, so one mass stands for them only roughly. The polaron's mass counts as no value, since at so strong a coupling it rises steeply with any error in α, and the carrier may trap itself. Many carriers would lie further from the edge than the band was followed, so the conductivity mass and the polaron's mass are rough. Another valley at a point near k = (0.74, 0.22, 0.13), 0.09 eV further from the gap, is left out.", "Each band within 0.12 eV of an edge is calculated out to 0.4 Å⁻¹ from it, and interpolated smoothly between the calculated directions. The conductivity mass is from the carriers' mean squared speed in those bands, by Boltzmann's weights. Their kT is set to two fifths of the phonons' energy, so that a parabolic band's current would be carried at that energy.", "For the coupling and the range of masses, a band is taken as a parabola in each direction, which understates α and the polaron's mass where it flattens further out. Where it doesn't reach the phonons' energy, the parabola is fitted where it comes nearest to that, and is rough. In the coupling, a split-off band counts by its Boltzmann factor at 300 K, or is left out if it's over 0.04 eV away and flat in some direction. A polaron's mass is the conductivity mass times the factor that Feynman's whole solution gives for the ellipsoid that best fits its band.", "The remaining notes are on the crystal's structure and ground state.", "The crystal lies 34 meV per atom above another structure of this formula, a measured one (COD 1513300) in space group Ia-3."]}, "run_times": {"this_property": ["r²SCAN DFPT Γ-point phonons, permittivity and Born charges with their ground state (15 atoms, 60 k-points, 80-point k-mesh for the field's response in a reduced basis): 14 min on 16 vCPUs (AMD EPYC).", "r²SCAN single point with band energies, 2 runs (15 atoms, 60 k-points, bands at 105 k-points): 4 to 12 s each on 16 vCPUs (AMD EPYC).", "r²SCAN single point with band energies, 4 runs (15 atoms, 60 k-points): from 11 s (bands at 6 k-points) to 22 s (bands at 15 k-points) on 4 vCPUs (Intel Xeon), summing to 60 s.", "Together these used 3.8 vCPU-hours."]}}